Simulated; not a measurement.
{"material": "amorphous SiO₂/largely crystalline HfO₂ with an oxide layer of 75% W and 25% Rb", "family": "dipole layers between amorphous silica and largely crystalline hafnia", "design": {"dopant": "W", "codopant": "Rb", "share": 25}, "added_cations_1e14_per_cm2": {"Rb": 1.81, "W": 5.44}, "method": "Learned potentials made this structure. NEP89 quenched the two films, and PET-MAD relaxed them, and then, with every mass set to 25 u, melted the middle of the stack at 5000 K, held it at 3200 K for 4.5 ps, cooled it to 1400 K in 9 ps and then to 100 K, and relaxed it. r²SCAN at 500 eV (PAW, Γ point, dipole correction) then relaxed it for up to 12 steps, towards 0.12 eV/Å. Atoms tagged 0 stayed where the potentials put them, and those tagged 2 moved as one body. The undoped stacks' and crystalline oxides' values were calculated beforehand in the DFT code, with the same PAW files. A threshold shift is the vacuum step of a blank, which is the same stack with a layer of HfO₂, less this stack's.", "check_against_measurements": "This method missed its check: for six elements, differences between mean shifts were 0.32 V off, where 0.25 was allowed and predicting no change gives 0.44. That supports a large change's direction, and not its size. The other quantities are unchecked. No measured shift was compared for Rb. No measured shift was compared for W.", "limits": "There is no silicon channel, gate metal or fixed charge, and the layer was put at the interface by hand. The potentials have no explicit long-range electrostatics. PET-MAD's energies favour large dipoles more than r²SCAN's do, so it probably exaggerates differences between layers. The slab's free faces can set its gap. The melt's height is fixed by an assumed volume for each oxide, which the added thickness mostly repeats.", "note": "This is one small glass. Its step scatters from glass to glass by 0.6 to 1.2 V, depending on the layer, so only the mean of many is a prediction. A state's shares are as the DFT code divides it among the atoms, and another division would give other shares.", "zero_of_the_shifts": "The blank only adds HfO₂ to HfO₂, which should shift nothing, yet its vacuum step lies 0.26 ± 0.05 V from that of the stack with no layer, for an unknown cause. So the zero of these shifts is unsure by about that much, and those from the blank were mostly more negative than the measured ones.", "threshold_shift_of_all_cells_V": {"mean": -0.943, "standard_error": 0.091, "cells": 125, "mean_from_the_stack_with_no_layer": -0.665}, "r2SCAN": {"vacuum_step_hafnia_less_silica_eV": 0.289, "slab_gap_eV": 2.526, "highest_filled_state_shares": {"O": 0.95, "Si": 0.0, "Hf": 0.05, "W": 0.0, "Rb": 0.0}, "lowest_empty_state_shares": {"O": 0.4, "Si": 0.03, "Hf": 0.0, "W": 0.56, "Rb": 0.0}, "threshold_shift_V": -2.119, "largest_force_left_eV_per_angstrom": 0.117, "dopants": {"Rb": {"effective_coordination_number": 5.31, "oxygen_bond_angstrom": 2.962, "share_of_its_oxygens_on_Si": 0.29, "share_of_its_oxygens_on_Hf": 0.29}, "W": {"effective_coordination_number": 4.22, "oxygen_bond_angstrom": 1.82, "share_of_its_oxygens_on_Si": 0.14, "share_of_its_oxygens_on_Hf": 0.61}}, "Si_O_Si_bridges": 46, "oxygens_on_one_Si": 4, "O_O_bonds": 0}, "structure_from_the_learned_potentials": {"cell_angstrom": [10.5, 10.5, 30.0], "elements": "O O Si O O Si O O O O Si Si O Si O O Si Si Si O Si O O O Si Si O O O O Si Si O O O O Si O O O O O Si O Si Si O Si O O O O Si O O O O O O O O Si O Si Si Si O O Si O O O O O Hf O O O O O O Hf Hf Hf Hf O Hf Hf O O O O O O O Hf O Hf O O O O O O Hf O Hf Hf O O Hf O Hf O O O O O Hf Hf Hf O O Hf O O O Hf O O O Hf Hf O O Hf O O O O Hf Hf O O O W Rb O O O O W O O O O Rb O O W O O W O O O O O W O W", "tags": "100111001101111001110010100101000110100000010100001100010110011111110101211221212111122111112222212112211222112221221111111122221112212212112222111111111111111111111111111", "positions_angstrom": [[9.902, 5.627, 10.522], [4.109, 6.675, 7.191], [1.584, 4.051, 7.714], [9.197, 9.632, 12.001], [7.291, 5.152, 10.818], [0.703, 4.626, 10.654], [2.352, 7.379, 5.438], [8.678, 5.124, 7.331], [3.473, 1.985, 9.925], [8.714, 3.221, 9.378], [1.629, 8.667, 6.158], [8.583, 5.852, 11.439], [8.844, 5.043, 12.878], [1.718, 8.733, 9.379], [6.62, 9.707, 11.882], [1.655, 8.47, 7.784], [7.398, 9.168, 8.247], [3.771, 7.342, 11.365], [9.479, 9.832, 10.4], [3.545, 3.608, 12.164], [3.836, 0.393, 6.016], [2.869, 3.189, 7.246], [3.468, 6.404, 12.685], [0.127, 3.354, 7.55], [2.783, 4.889, 12.841], [7.943, 5.652, 5.967], [7.91, 9.407, 5.147], [0.201, 8.876, 9.958], [6.96, 10.434, 7.327], [2.548, 7.625, 10.283], [5.672, 6.67, 7.611], [6.789, 10.482, 5.706], [5.194, 10.15, 5.466], [2.404, 10.181, 9.56], [4.2, 8.851, 11.885], [5.534, 3.272, 6.372], [7.845, 8.774, 12.373], [0.074, 8.82, 5.67], [6.182, 8.06, 8.306], [6.534, 6.389, 6.279], [7.602, 4.289, 5.095], [2.514, 9.981, 5.764], [3.943, 3.288, 6.016], [5.002, 10.306, 9.842], [9.007, 8.393, 5.873], [5.146, 10.152, 11.461], [3.984, 0.674, 7.621], [2.973, 6.073, 6.185], [8.116, 2.613, 6.998], [3.692, 1.853, 5.262], [0.19, 3.141, 11.042], [1.603, 4.498, 9.313], [9.042, 3.619, 7.846], [3.614, 4.779, 5.362], [7.008, 1.477, 5.062], [4.931, 6.42, 10.675], [8.846, 6.849, 5.32], [1.465, 5.15, 11.95], [9.028, 2.5, 14.706], [8.65, 8.45, 7.471], [5.913, 5.393, 8.579], [3.705, 0.558, 9.188], [9.813, 0.884, 10.127], [9.382, 2.36, 10.569], [4.314, 2.591, 11.185], [5.821, 5.138, 10.168], [8.159, 7.382, 11.599], [5.378, 3.611, 10.484], [7.038, 2.917, 5.832], [8.062, 9.548, 9.656], [1.665, 5.462, 6.936], [4.83, 1.205, 11.968], [0.356, 6.096, 24.932], [0.35, 6.171, 17.312], [2.448, 4.429, 20.816], [7.996, 7.837, 22.923], [5.276, 0.842, 23.118], [8.858, 4.727, 19.055], [8.04, 2.585, 24.878], [5.978, 0.756, 19.936], [0.35, 2.596, 24.937], [2.579, 7.884, 20.762], [10.372, 9.463, 19.558], [0.029, 6.222, 19.337], [5.03, 6.124, 19.443], [0.349, 9.599, 24.938], [6.748, 4.336, 24.505], [7.939, 7.813, 20.807], [0.933, 1.228, 15.945], [1.424, 9.58, 21.071], [0.529, 0.966, 19.556], [3.905, 6.135, 21.255], [7.996, 4.334, 22.92], [8.04, 9.582, 24.884], [5.275, 4.342, 23.115], [1.498, 7.847, 24.509], [0.025, 0.844, 23.121], [2.145, 0.959, 20.938], [2.746, 7.853, 22.922], [6.582, 3.457, 19.635], [7.514, 8.356, 13.876], [7.996, 0.834, 22.925], [5.275, 7.845, 23.117], [1.272, 2.771, 21.119], [9.414, 0.973, 16.528], [0.023, 7.846, 23.122], [4.16, 2.592, 23.404], [6.746, 7.837, 24.508], [3.47, 0.657, 19.519], [4.255, 2.237, 17.69], [1.496, 0.846, 24.512], [8.045, 6.081, 24.878], [9.411, 2.591, 23.406], [3.808, 2.619, 21.27], [5.599, 2.59, 24.932], [2.791, 9.598, 24.882], [1.179, 7.949, 19.195], [9.02, 2.573, 17.813], [7.82, 4.455, 20.848], [5.292, 1.212, 16.413], [10.266, 2.817, 19.553], [7.312, 0.559, 16.59], [3.088, 6.19, 16.649], [4.82, 2.492, 19.518], [2.747, 4.345, 22.919], [2.796, 6.097, 24.873], [2.794, 2.6, 24.881], [9.413, 6.091, 23.406], [1.383, 6.176, 20.936], [6.52, 2.93, 16.731], [1.009, 4.354, 19.236], [9.409, 9.594, 23.41], [6.745, 0.837, 24.509], [4.091, 9.422, 21.232], [5.603, 6.09, 24.929], [4.163, 6.093, 23.4], [9.165, 6.077, 21.247], [0.025, 4.341, 23.121], [9.144, 9.423, 21.198], [3.993, 7.838, 19.22], [1.501, 4.344, 24.507], [4.159, 9.594, 23.408], [5.598, 9.59, 24.936], [2.746, 0.851, 22.926], [6.594, 6.13, 20.705], [4.996, 9.823, 19.516], [1.038, 9.338, 13.982], [1.088, 6.679, 14.682], [9.739, 10.099, 17.79], [6.402, 8.669, 19.805], [6.567, 3.463, 13.809], [8.227, 3.356, 13.415], [2.65, 4.47, 14.392], [3.914, 4.44, 19.355], [5.644, 10.141, 14.946], [9.096, 2.872, 21.14], [5.517, 6.18, 15.226], [1.193, 3.793, 16.187], [3.655, 1.76, 15.159], [7.596, 4.13, 17.535], [4.96, 10.078, 17.709], [7.093, 8.211, 16.582], [1.537, 5.683, 16.045], [9.017, 10.095, 15.049], [8.277, 4.855, 16.136], [1.386, 2.19, 13.494], [9.116, 7.73, 19.222], [8.344, 2.34, 11.861], [1.98, 2.452, 15.084], [6.34, 5.453, 17.936], [7.276, 9.482, 15.45]]}, "structure_after_r2SCAN": {"cell_angstrom": [10.5, 10.5, 30.0], "elements": "O O Si O O Si O O O O Si Si O Si O O Si Si Si O Si O O O Si Si O O O O Si Si O O O O Si O O O O O Si O Si Si O Si O O O O Si O O O O O O O O Si O Si Si Si O O Si O O O O O Hf O O O O O O Hf Hf Hf Hf O Hf Hf O O O O O O O Hf O Hf O O O O O O Hf O Hf Hf O O Hf O Hf O O O O O Hf Hf Hf O O Hf O O O Hf O O O Hf Hf O O Hf O O O O Hf Hf O O O W Rb O O O O W O O O O Rb O O W O O W O O O O O W O W", "tags": "100111001101111001110010100101000110100000010100001100010110011111110101211221212111122111112222212112211222112221221111111122221112212212112222111111111111111111111111111", "positions_angstrom": [[9.917, 5.78, 10.505], [4.109, 6.675, 7.191], [1.584, 4.051, 7.714], [9.233, 9.784, 11.993], [7.33, 5.33, 10.799], [0.694, 4.735, 10.647], [2.352, 7.379, 5.438], [8.678, 5.124, 7.331], [3.529, 2.084, 9.889], [8.69, 3.289, 9.379], [1.629, 8.667, 6.158], [8.612, 6.038, 11.441], [8.875, 5.208, 12.857], [1.724, 8.817, 9.37], [6.662, 9.859, 11.862], [1.655, 8.47, 7.784], [7.398, 9.168, 8.247], [3.808, 7.452, 11.332], [9.486, 9.922, 10.389], [3.493, 3.697, 12.131], [3.836, 0.393, 6.016], [2.869, 3.189, 7.246], [3.508, 6.502, 12.626], [0.127, 3.354, 7.55], [2.796, 5.017, 12.816], [7.943, 5.652, 5.967], [7.91, 9.407, 5.147], [0.208, 8.97, 9.938], [6.96, 10.434, 7.327], [2.58, 7.732, 10.26], [5.672, 6.67, 7.611], [6.789, 10.482, 5.706], [5.194, 10.15, 5.466], [2.397, 10.276, 9.53], [4.261, 8.94, 11.873], [5.534, 3.272, 6.372], [7.883, 8.974, 12.456], [0.074, 8.82, 5.67], [6.182, 8.06, 8.306], [6.534, 6.389, 6.279], [7.602, 4.289, 5.095], [2.514, 9.981, 5.764], [3.943, 3.288, 6.016], [5.018, 10.387, 9.843], [9.007, 8.393, 5.873], [5.175, 10.261, 11.466], [3.984, 0.674, 7.621], [2.973, 6.073, 6.185], [8.116, 2.613, 6.998], [3.692, 1.853, 5.262], [0.152, 3.261, 11.041], [1.589, 4.541, 9.301], [9.042, 3.619, 7.846], [3.614, 4.779, 5.362], [7.008, 1.477, 5.062], [4.96, 6.536, 10.618], [8.846, 6.849, 5.32], [1.47, 5.27, 11.927], [8.904, 2.938, 14.746], [8.65, 8.45, 7.471], [5.913, 5.393, 8.579], [3.722, 0.63, 9.194], [9.799, 0.977, 10.085], [9.366, 2.439, 10.578], [4.319, 2.693, 11.19], [5.849, 5.233, 10.183], [8.158, 7.534, 11.739], [5.425, 3.718, 10.558], [7.038, 2.917, 5.832], [8.079, 9.575, 9.64], [1.665, 5.462, 6.936], [4.822, 1.305, 11.96], [0.165, 6.809, 24.959], [0.266, 6.832, 17.342], [2.295, 5.107, 20.846], [7.806, 8.55, 22.95], [5.085, 1.555, 23.146], [8.718, 5.364, 19.095], [7.85, 3.299, 24.905], [5.824, 1.426, 19.896], [0.16, 3.309, 24.964], [2.41, 8.564, 20.792], [10.214, 10.138, 19.645], [-0.136, 6.9, 19.397], [4.862, 6.809, 19.443], [0.158, 10.312, 24.966], [6.558, 5.05, 24.532], [7.757, 8.5, 20.839], [0.803, 1.785, 16.095], [1.257, 10.264, 21.118], [0.378, 1.638, 19.59], [3.743, 6.837, 21.258], [7.806, 5.048, 22.947], [7.85, 10.295, 24.911], [5.085, 5.055, 23.142], [1.308, 8.56, 24.537], [-0.165, 1.557, 23.148], [2.009, 1.635, 20.958], [2.555, 8.566, 22.95], [6.454, 4.076, 19.677], [7.559, 8.749, 13.99], [7.805, 1.547, 22.952], [5.085, 8.558, 23.144], [1.126, 3.447, 21.151], [9.261, 1.56, 16.633], [-0.167, 8.56, 23.15], [3.97, 3.306, 23.431], [6.556, 8.55, 24.535], [3.317, 1.381, 19.495], [4.209, 2.92, 17.635], [1.306, 1.56, 24.54], [7.855, 6.794, 24.905], [9.221, 3.304, 23.434], [3.659, 3.311, 21.282], [5.409, 3.303, 24.959], [2.601, 10.311, 24.91], [1.013, 8.62, 19.242], [8.892, 3.176, 17.882], [7.655, 5.135, 20.883], [5.205, 1.785, 16.437], [10.126, 3.492, 19.623], [7.195, 1.069, 16.662], [3.029, 6.59, 16.706], [4.666, 3.187, 19.51], [2.556, 5.058, 22.946], [2.606, 6.81, 24.9], [2.603, 3.313, 24.908], [9.223, 6.804, 23.433], [1.214, 6.853, 20.981], [6.476, 3.519, 16.694], [0.866, 5.035, 19.269], [9.219, 10.307, 23.437], [6.554, 1.55, 24.537], [3.9, 10.161, 21.232], [5.412, 6.804, 24.956], [3.973, 6.807, 23.428], [8.989, 6.766, 21.271], [-0.165, 5.055, 23.148], [8.939, 10.122, 21.226], [3.814, 8.526, 19.231], [1.31, 5.057, 24.535], [3.968, 10.307, 23.435], [5.408, 10.303, 24.963], [2.556, 1.564, 22.953], [6.429, 6.804, 20.683], [4.813, 10.507, 19.522], [0.965, 9.762, 14.461], [1.095, 7.038, 14.678], [9.623, 10.672, 17.837], [6.209, 9.351, 19.853], [6.483, 3.734, 13.65], [8.152, 3.565, 13.32], [2.683, 4.714, 14.382], [3.761, 5.114, 19.374], [5.652, 10.701, 14.875], [8.947, 3.574, 21.192], [5.435, 6.605, 15.254], [1.068, 4.32, 16.182], [3.512, 2.107, 15.194], [7.487, 4.738, 17.571], [4.772, 10.699, 17.693], [6.938, 8.752, 16.621], [1.429, 6.169, 16.153], [8.938, 10.661, 15.116], [8.22, 5.501, 16.226], [1.228, 2.549, 13.589], [8.951, 8.402, 19.273], [8.333, 2.41, 11.858], [1.883, 2.902, 15.137], [6.192, 6.029, 17.962], [7.213, 10.008, 15.485]]}, "run_times": ["melt and quench of 2 cells with the learned potential PET-MAD, 64 runs (171 atoms): 2,789 to 5,677 s each on 4 vCPUs (AMD EPYC, Intel Xeon).", "r²SCAN relaxation, 128 runs (171 atoms): 146 to 1,477 s each on 16 vCPUs (AMD EPYC, Intel Xeon).", "HSE06 single point, 4 runs (171 atoms): 483 to 1,180 s each on 16 vCPUs (AMD EPYC, Intel Xeon)."]}